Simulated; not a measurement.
{"formula": "NiPS3", "space_group": "C2/m", "property": "the band gap in LAK, TASK, mTASK or HLE17, semilocal stand-ins for a hybrid", "method": {"name": "a meta-GGA made for gaps, starting from the crystal as relaxed in r²SCAN+rVV10", "program": "VASP 6.6.1", "settings": {"functional": "LAK"}, "run_in": "LAK", "in_general": "Each meta-GGA is self-consistent on the ground state's structure and magnetic order, without spin–orbit coupling. Against measured gaps, our mean signed errors for s–p semiconductors and for insulators over 4.5 eV were: TASK +0.1 and −0.5 eV, mTASK +0.4 and +0.5, LAK −0.2 and −2.4, HLE17 −0.3 and −1.7, and r²SCAN −0.6 and −2.5. All were low for oxides with empty d shells, and TASK averaged −0.7 in oxides and fluorides. VASP gives the levels, and our own scripts find the band edges. Any check in GPAW calls Libxc through a wrapper of our own for LAK and HLE17, and makes some of its PAW files afresh."}, "structure": {"cell": {"a": 5.806, "b": 10.053, "c": 6.628, "beta": 106.88}, "sites": [["Ni", "4g", 0, 0.1666, 0], ["P", "4i", 0.4424, 0, 0.8295], ["S", "4i", 0.2384, 0, 0.241], ["S", "8j", 0.2516, 0.3287, 0.2403]], "relaxed_in": "r²SCAN+rVV10", "starting_structure": "a calculated one from the Materials Project"}, "values": {"band_gap_in_LAK_in_eV": 1.96, "excess_of_the_least_direct_gap_over_the_band_gap_in_LAK_in_eV": 0.07}, "notes_on_the_results": {"notes": ["Band gap in LAK, by VASP, on the structure and in the magnetic order that r²SCAN+rVV10 gave: 1.96 eV, indirect. The least direct gap is 2.03 eV. That is in the zone of the magnetic cell, which is twice as large as the crystal's primitive cell and folds its bands.", "Band gap in r²SCAN+rVV10 itself, by our DFT code in the ground state: 1.54 eV, indirect.", "Moments within atomic spheres in LAK: Ni 1.48 μB (r²SCAN+rVV10 has 1.39)."]}, "run_times": {"this_calculation": ["VASP, LAK ground state and band-edge search, including its r²SCAN start (20 atoms, 24 k-points, spin-polarised): 58 min on 16 vCPUs (AMD EPYC)."]}}